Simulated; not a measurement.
{"formula": "LaAgIn", "space_group": "Imm2", "property": "relaxed structure and formation energy", "method": {"name": "r²SCAN", "program": "dft", "known_error": "On alloys and other crystals with few anions or none in our tests, it missed measured formation enthalpies by 0.05 eV per atom and volumes by 1.5% on average. Its competing phases and elements may have used any of our builds. Put on one zero, their energies agreed within 0.13 meV per atom in nine of ten, but about one magnetic run in fifty ended in another state."}, "notes": ["A learned potential took the relaxation's first steps, and DFT finished it. No distortion of lower symmetry was looked for, except any that an order of spins or orbitals brings, so the crystal may be unstable against one.", "The hull is built from a list of measured and predicted phases of these elements, in the same method. Most of those were relaxed by a learned potential and then loosely by DFT, which in a few left the potential's cell as it was.", "In our tests the cohesive energies of 22 transition metals missed by 0.4 eV per atom on average, and a compound carries its elements' errors in proportion.", "The states at the Fermi level are averaged over about 0.1 eV.", "A label such as La1 counts that element's sites, in the structure's order.", "The formation energy is relative to double hcp La, fcc Ag and tetragonal In."], "values": {"formation_energy_eV_per_atom": -0.546, "energy_above_hull_meV_per_atom": 0, "cohesive_energy_eV_per_atom": 3.61, "band_gap_eV": 0.0, "states_at_fermi_level_per_eV_per_atom": 0.48, "unenhanced_sommerfeld_coefficient_mJ_per_K2_per_mol_of_atoms": 1.13, "density_g_per_cm3": 7.57, "volume_Å3_per_atom": 26.45, "magnetic_order": "none", "dimensions_of_bonding": 3, "is_polar": true, "nearest_neighbours_Å": {"Ag–In": 2.84, "La–In": 3.34, "La–Ag": 3.36}, "neighbours": {"La1": "6 In (4 at 3.34 and 2 at 3.43 Å), 6 Ag (4 at 3.47 and 2 at 3.48 Å) and 2 La at 3.85 Å", "La2": "6 Ag (2 at 3.36 and 4 at 3.39 Å), 6 In (2 at 3.41 and 4 at 3.55 Å) and 2 La at 3.85 Å", "Ag": "3 In (2 at 2.84 and 1 at 2.86 Å), 1 Ag at 3.36 Å and 6 La at 3.36 to 3.48 Å", "In": "3 Ag (2 at 2.84 and 1 at 2.86 Å), 1 In at 3.11 Å and 6 La at 3.34 to 3.55 Å"}, "lowest_mixture_of_other_formulas": [{"formula": "La3Ag2In4", "space_group": "C2/m", "share_of_atoms": 0.75, "formation_energy_eV_per_atom": -0.597, "structure_is_from": "Alexandria"}, {"formula": "LaAg2", "space_group": "Imma", "share_of_atoms": 0.25, "formation_energy_eV_per_atom": -0.3, "structure_is_from": "the Materials Project"}], "energy_above_that_mixture_meV_per_atom": -23}, "structure": {"cell": {"a": 4.926, "b": 7.648, "c": 8.425}, "sites": [["La", "2a", 0, 0, 0], ["La", "2b", 0, 0.5, 0.0541], ["Ag", "4d", 0, 0.2198, 0.3621], ["In", "4d", 0, 0.2965, 0.6945]], "relaxed_in": "r²SCAN", "before_relaxation": {"source": "a calculated one from the Alexandria database", "space_group": "Imm2", "cell": {"a": 4.962, "b": 7.586, "c": 8.482}, "sites": [["La", "2a", 0, 0, 0], ["La", "2b", 0, 0.5, 0.0516], ["Ag", "4d", 0, 0.2187, 0.36], ["In", "4d", 0, 0.2941, 0.692]]}}, "notes_on_the_results": {"notes": ["Another structure of this formula, one built by analogy with a form of LaAuIn, in space group P-62m, lies 26 meV per atom above the crystal.", "No lower state came from starting with parallel or opposed spins."]}, "run_times": {"relaxation_and_ground_state": ["The learned potential PET-MAD, first guess at the structure, which DFT may not use (6 atoms): 15 s on 4 vCPUs (AMD EPYC).", "r²SCAN single point, 7 runs (6 atoms): from 13 s (256 k-points, light settings) to 28 s (576 k-points) on 4 vCPUs (AMD EPYC), summing to 2.5 min.", "r²SCAN single point, 4 runs (12 atoms, 128 k-points, spin-polarised, light settings): 18 to 24 s each on 16 vCPUs (AMD EPYC), summing to 81 s.", "r²SCAN relaxation (6 atoms, 256 k-points, 5 steps): 28 s on 4 vCPUs (AMD EPYC).", "r²SCAN single point with band energies (6 atoms, 288 k-points, bands at 231 k-points): 13 s on 16 vCPUs (AMD EPYC).", "Together these used 38 vCPU-minutes."]}}